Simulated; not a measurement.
{"formula": "Ti2WB6", "space_group": "P6/mmm", "property": "optical response and colour of a metal", "method": {"name": "r²SCAN", "program": "dft", "known_error": "In our tests on 21 metals, its reflectance near 633 nm missed the measured one by 4 percentage points in the median, but by 19 to 28 in copper, TiN and AuAl₂, and in an earlier test by 38 in VN."}, "notes": ["The spectrum is that of independent particles, without local fields or spin–orbit coupling. The free electrons' damping isn't calculated, but taken as 0.1 eV. The transitions between bands are smeared by 0.1 eV, and their lifetimes, which would smooth peaks and dips, are left out.", "A reflectance is a flat surface's at normal incidence, and the colour is that of its mirror reflection in daylight. They and ε are means over polarisations. The film is free-standing and has that mean ε, and the sunlight is AM1.5G. The sphere is far smaller than the wavelength, and a value for a range is a mean over photon energy.", "The lowest plasmon is taken as the first energy at which ε₁ rises through zero with an ε₂ under 2, or under 5 if that zero is sharp. The strongest peak of energy loss can lie far higher. Over 8 eV ε₁ often grazes zero, so the plasmon can be many eV wide, and another zero could have counted. Its energy hasn't been tested against measurement."], "structure": {"cell": {"a": 5.267, "c": 3.19}, "sites": [["Ti", "2c", "1/3", "2/3", 0], ["W", "1a", 0, 0, 0], ["B", "6k", 0.335, 0, 0.5]], "relaxed_in": "r²SCAN", "starting_structure": "a calculated one from the Alexandria database"}, "values": {"unscreened_plasma_energy_of_free_electrons_eV": 6.34, "polarisation_of_plasmon_and_onset": "none, as they are those of the mean ε", "lowest_plasmon_eV": 23.95, "interband_onset_eV": null, "reflectance_percent": {"450 nm": 46, "550 nm": 57, "633 nm": 62, "650 nm": 62}, "permittivity_at_633_nm": {"ε1": -8.3, "ε2": 18}, "interband_ε2": {"0.5 eV": 62, "0.75 eV": 48, "1 eV": 35, "1.25 eV": 28, "1.5 eV": 20, "2 eV": 17, "3 eV": 12, "5 eV": 8.7}, "plasmonic_quality_−ε1/ε2_at_633_nm": 0.45, "colour_CIELAB": {"L*": 80, "a*": 1, "b*": 10, "C*": 10}, "sunlight_absorbed_by_an_opaque_piece_percent": 34, "daylight_through_a_10_nm_film_percent": 28, "width_of_hyperbolic_range_eV": 0.0, "absorption_of_a_small_sphere_in_water_um2_per_um3": {"400 to 700 nm": 19, "700 to 1350 nm": 4.5}, "mean_interband_ε2_from_800_to_2500_nm": 37}, "ground_state": {"method": "r²SCAN", "program": "dft", "energy_above_hull_meV_per_atom": 48, "magnetic_order": "none"}, "notes_on_the_results": {"notes": ["The free electrons' plasma energy is 6.34 eV (6.3 across c and 6.4 along c). The mean ε₁ first rises through zero at 3.94 eV, but with an ε₂ of 8.6 that is too damped to count as a plasmon. The lowest zero that is sharp, or has little loss, is the plasmon at 23.95 eV.", "Up to 8 eV, the mean ε₂ of the transitions between bands has a local peak of 9.9 at 6.9 eV. It is already over 1 at 0.3 eV, the lowest energy that is looked at, so no onset is given. A clear window, in which it stays under 1 just above the plasmon, is looked for only where the plasmon lies under 5 eV.", "At 633 nm, depending on the polarisation, it reflects 59% across c and 68% along c, a contrast of 9 points.", "The absorption of a small sphere of it in water has no strong, clear peak between 0.5 and 5 eV, but rises to 43 μm² per μm³ by 5 eV. The sphere's plasmon needs ε₁ near −3.5 and a small ε₂.", "From 6.14 eV to 7.08 eV, ε₁ is negative for one polarisation and positive for another, and that is the widest of several such stretches. But to count as hyperbolic it has to be larger in size than ε₂ in both, and no such range is 0.05 eV wide. Within that stretch it comes nearest at 6.88 eV, where ε is 2.3 + 11i across c and −1.7 + 8.3i along c."]}, "run_times": {"this_property": ["r²SCAN single point with independent-particle optics (9 atoms, 896 k-points, 73 bands, k·p interpolation between the k-points): 49 s on 4 vCPUs (AMD EPYC)."]}}